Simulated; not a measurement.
{"formula": "BaPt2GaGe", "space_group": "P4/nmm", "property": "electric field gradients and quadrupole couplings", "method": {"name": "r²SCAN", "program": "dft", "known_error": "These runs use's own PAW data, which differ from the ground state's."}, "notes": ["The gradients are for atoms at rest. Vzz is the tensor's principal value of largest size. A coupling is the size of eQVzz/h, for the isotope's tabulated quadrupole moment Q (Stone, IAEA, INDC(NDS)-0833, 2021). A site's number counts its element's sites in the structure's order.", "Spin–orbit coupling is left out, which can move the gradients at and beside Pt. In our tests it moved some heavy elements' by next to nothing, and Bi's in Bi₂Se₃ by over half."], "caution": "Some of these results are doubtful; see the notes after them.", "values": {"sites": {"Ba": {"Vzz_1e21_V_per_m2": null}, "Pt1": {"Vzz_1e21_V_per_m2": 11.9, "asymmetry": 0.0, "Vzz_axis": "along c"}, "Pt2": {"Vzz_1e21_V_per_m2": -9.74, "asymmetry": 0.0, "Vzz_axis": "along c (towards a neighbouring Ge)"}, "Ga": {"Vzz_1e21_V_per_m2": -1.48, "asymmetry": 0.0, "isotope": "69Ga", "quadrupole_coupling_size_MHz": 6.13, "highest_NQR_line_MHz": 3.06}, "Ge": {"Vzz_1e21_V_per_m2": -0.07, "asymmetry": 0.0, "isotope": "73Ge", "quadrupole_coupling_size_MHz": 0.352, "highest_NQR_line_MHz": 0.059}}}, "structure": {"origin_choice": 2, "cell": {"a": 4.479, "c": 10.49}, "sites": [["Ba", "2c", 0.25, 0.25, 0.2506], ["Pt", "2a", 0.75, 0.25, 0], ["Pt", "2c", 0.25, 0.25, 0.6253], ["Ga", "2b", 0.75, 0.25, 0.5], ["Ge", "2c", 0.25, 0.25, 0.8827]], "relaxed_in": "r²SCAN", "starting_structure": "a calculated one from the Open Quantum Materials Database"}, "ground_state": {"method": "r²SCAN", "program": "dft", "energy_above_hull_meV_per_atom": 61, "magnetic_order": "none"}, "notes_on_the_results": {"notes": ["In 10²¹ V/m², Vzz comes out as −0.07 (asymmetry 0.00) at Ba. That isn't given as a value, since it changes much with the k-points.", "By Löwdin's projections in the DFT code, Pt1's d orbitals hold 9.01 electrons, and dxy + dx²−y² − (dxz + dyz)/2 − dz² is −0.05, with z along the axis of Vzz; Pt2's d orbitals hold 9.05 electrons, and dxy + dx²−y² − (dxz + dyz)/2 − dz² is −0.02, with z along the axis of Vzz. These counts move charge from anions to cations, so they compare only between sites with like neighbours, and to about 0.03 electron. A positive imbalance makes Vzz more positive, but uneven p orbitals, which aren't counted, often outweigh it.", "The gradient at Pt1 and Pt2 is what is left of large parts that cancel.", "At Ga and Ge, a coarser mesh of k-points may change the gradient by up to a quarter, or by 0.04 × 10²¹ V/m² where it is small.", "We haven't compared a gradient at Pt1 and Pt2 with measurement, so the known error doesn't cover it."]}, "run_times": {"this_property": ["r²SCAN single point with electric field gradients (10 atoms, 1,960 k-points): 2.3 min on 4 vCPUs (Intel Xeon).", "r²SCAN single point with electric field gradients on a coarser k-mesh as a check (10 atoms, 864 k-points): 96 s on 4 vCPUs (Intel Xeon).", "r²SCAN single point (10 atoms, 432 k-points): 33 s on 4 vCPUs (AMD EPYC).", "Together these used 18 vCPU-minutes."]}}